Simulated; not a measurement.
{"formula": "TbPO4", "space_group": "I4_1/amd", "property": "the electronic and static permittivities, Born charges and optical vibrations at Γ", "method": {"name": "the dielectric response, starting from the crystal as relaxed in PBE", "program": "our DFT code", "run_in": "PBE", "as_run": ["Our DFT code calculated the response to a field and the vibrations at Γ by perturbation theory in PBE, for the relaxed crystal."], "by_quantity": ["birefringence: PBE, of the electrons alone, at long wavelengths; in size", "refractive index: PBE, of the electrons alone, at long wavelengths"], "in_general": "Perturbation theory gives the electronic permittivity and, except in most magnets, the Born charges. Where it can't take the ground state's functional, another stands in. Harmonic vibrations give the ions' part. Against measurements, r²SCAN's electronic permittivity was typically 5% off (HSE06's 2%), at worst 31% high or 66% low, and the top frequency 3%. Across 120 crystals, r²SCAN's static permittivity was typically 4% off below 20, and 21% above. Our DFT code gives the electrons' response and force constants. A repeat uses VASP. Our own scripts take slopes where runs give only forces or Berry phases, impose symmetry and sum rules, find the modes, and apply Gonze and Lee's formulas.", "caveats": ["Our PAW files hold the 4f electrons of Tb in the core, as those of a trivalent ion, so its 4f moments and levels are left out unless a method treats that shell by name."]}, "notes": ["Our DFT code calculated the response to a field and the vibrations at Γ by perturbation theory in PBE, for the relaxed crystal."], "structure": {"origin_choice": 2, "cell": {"a": 7.005, "c": 6.081}, "sites": [["Tb", "4a", 0, 0.75, 0.125], ["P", "4b", 0, 0.25, 0.375], ["O", "16h", 0, 0.0763, 0.2153]], "relaxed_in": "PBE", "starting_structure": "a measured one from the Crystallography Open Database"}, "values": {"electronic_permittivity": 3.3, "static_permittivity": 9.3, "refractive_index": 1.816, "birefringence": 0.117, "lowest_optical_vibration_at_Γ_in_cm⁻¹": 119, "highest_vibration_at_Γ_without_the_longitudinal_shift_in_cm⁻¹": 1008, "highest_vibration_at_Γ_with_the_longitudinal_shift_in_cm⁻¹": 1133}, "notes_on_the_results": {"notes": ["Electronic permittivity ε∞, with the ions held: 3.15 in the plane of a and b and 3.59 along c, with a mean of 3.30. Well below the gap and above the vibrations, the mean gives a refractive index of 1.816, and the birefringence is 0.117, with the higher index for a field along c.", "Born charges in e, as means over directions: Tb +3.99, P +3.71 (principal values +3.34, +3.34 and +4.47), O −1.93 (principal values −2.96, −1.81 and −1.01).", "Static permittivity, with the ions free and the cell held: 8.98 in the plane of a and b and 10.1 along c, with a mean of 9.35. Of the 6.05 that the ions add to the mean, 3.03 comes from the vibration at 183 cm⁻¹ (kinetic energy 48% O, 36% Tb and 17% P), 1.75 from that at 257 cm⁻¹ (54% O and 36% Tb) and 0.55 from that at 941 cm⁻¹ (58% O and 42% P). The polar vibrations' mean frequency, weighted by what each adds and taken over inverse squares, is 224 cm⁻¹.", "Optical vibrations at Γ, without the longitudinal shift, run from 119 to 1008 cm⁻¹, and number 33. The lowest one's kinetic energy is 100% O, and the highest one's 59% O and 41% P. With the field that a long polar wave brings, the highest frequency in any direction is 1133 cm⁻¹, and that vibration's kinetic energy is 53% O and 47% P."]}, "run_times": {"this_calculation": ["Our DFT code, PBE DFPT Γ-point phonons, permittivity and Born charges with their ground state (12 atoms, 4×4×4 k-mesh): 2.5 min on 4 vCPUs (AMD EPYC)."]}}